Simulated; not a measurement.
{"formula": "KAg2SbS4", "space_group": "I-42m", "property": "an insulator's quasiparticle gap, with spin–orbit coupling", "method": {"name": "G₀W₀ with spin–orbit coupling, starting from the crystal as relaxed in r²SCAN+rVV10", "program": "dft", "run_in": "G₀W₀ with spin–orbit coupling", "as_run": ["G₀W₀ from r²SCAN, by the DFT code, on the structure that r²SCAN+rVV10 relaxed in the DFT code, with the screening's full dependence on frequency and without phonons. Each band edge is then moved as spin–orbit coupling moves it in r²SCAN."], "by_quantity": ["band gap, least direct gap: G₀W₀ from r²SCAN, plus r²SCAN's shift by spin–orbit coupling"], "in_general": "One step of many-body perturbation theory corrects the band edges, usually r²SCAN's. With elements beyond Ni, each then moves as spin–orbit coupling moves it in r²SCAN. Excitons and phonons are left out. On 23 heavy-atom crystals it missed measured gaps by 0.2 eV on average and 0.9 at worst, mostly too wide. Beyond those, CsF's was 0.8 too narrow. Those tests extrapolated the basis, where this calculation takes the DFT code's correction for it, and their errors needn't hold where compact d or f levels form a band edge. The DFT code calculates the quasiparticle levels, and r²SCAN's with and without the coupling. Our own scripts extrapolate the first in k-points, apply the DFT code's correction for the incomplete basis, interpolate them onto the crystal's denser bands, and add the coupling's effect.", "caveats": ["No parameter was fitted to measurement, but r²SCAN is G₀W₀'s usual start here because it came nearest to measured gaps in tests, which may have included this crystal."]}, "notes": ["G₀W₀ from r²SCAN, by the DFT code, on the structure that r²SCAN+rVV10 relaxed in the DFT code, with the screening's full dependence on frequency and without phonons. Each band edge is then moved as spin–orbit coupling moves it in r²SCAN."], "caution": "Some of these results are doubtful; see the notes after them.", "structure": {"cell": {"a": 6.865, "c": 8.349}, "sites": [["K", "2a", 0, 0, 0], ["Ag", "4d", 0, 0.5, 0.25], ["Sb", "2b", 0, 0, 0.5], ["S", "8i", 0.1996, 0.1996, 0.3409]], "relaxed_in": "r²SCAN+rVV10", "starting_structure": "a measured one from the Crystallography Open Database"}, "values": {"band_gap_by_G₀W₀_plus_r²SCAN's_shift_by_spin–orbit_coupling_in_eV": 1.58, "least_direct_gap_by_G₀W₀_plus_r²SCAN's_shift_by_spin–orbit_coupling_in_eV": 2.47, "excess_of_the_least_direct_gap_over_the_band_gap_by_G₀W₀_plus_r²SCAN's_shift_by_spin–orbit_coupling_in_eV": 0.89}, "notes_on_the_results": {"notes": ["Band gap in G₀W₀, with spin–orbit coupling: 1.58 eV, indirect, from the zone-boundary point k = (0, 0, 1) to Γ. The least direct gap is 2.47 eV, at the zone-boundary point k = (0, 0, 1). Here k is in the reciprocal axes of the conventional cell. Without the coupling the band gap is 1.58 eV. The steps and the error that follow are of that gap.", "In r²SCAN without rVV10, G₀W₀'s two edge states lie 0.62 eV apart. With bare exact exchange in place of r²SCAN's exchange and correlation they would lie 7.4 eV apart, so screening takes back 5.8 eV. The quasiparticles' weights Z are 0.76 at the top and 0.79 at the bottom.", "Convergence: 64 k-points, with the screening and the empty bands cut off at 100 eV, give an unconverged 1.27 eV between the final edge states. Extrapolating the mesh, from 32 and 64 points, changes that by 0.00 eV. The DFT code's own correction for the incomplete basis, taken from two further runs on that finer mesh, one without it and one with it and with the program's own choice of bands and screening cutoff, changes those states' separation by +0.31 eV. The numerical error is about ±0.25 eV, mostly from the basis. That error's share from the basis isn't measured for this crystal, but is taken as 40% of the correction, and at least 0.25 eV.", "The compact d levels of Ag converge very slowly with the basis in GW, so where they form a band edge, the gap rests on the DFT code's correction for that basis, and may be off by a few tenths of an eV."], "on_the_method": {"caveats": ["The compact d levels of Ag converge very slowly with the basis in GW, so where they form a band edge, the gap rests on the DFT code's correction for that basis, and may be off by a few tenths of an eV.", "The numerical error is about ±0.25 eV, mostly from the basis. That error's share from the basis isn't measured for this crystal, but is taken as 40% of the correction, and at least 0.25 eV."], "uncertainty_of_the_calculation": {"band gap": "0.25 eV"}}}, "run_times": {"this_calculation": ["G₀W₀@r²SCAN quasiparticle energies with their ground state (8 atoms, 32 k-points, 490 bands, 100 eV screening cutoff): 40 s on 4 vCPUs (Intel Xeon).", "G₀W₀@r²SCAN quasiparticle energies with their ground state (8 atoms, 4×4×4 k-mesh, 490 bands, 100 eV screening cutoff): 16 s on 16 vCPUs (AMD EPYC).", "G₀W₀@r²SCAN quasiparticle energies without the basis correction, with their ground state (8 atoms, 4×4×4 k-mesh, 490 bands, 100 eV screening cutoff): 51 s on 4 vCPUs (Intel Xeon).", "G₀W₀@r²SCAN quasiparticle energies with the basis correction, with their ground state (8 atoms, 4×4×4 k-mesh, 292 bands, 100 eV screening cutoff): 53 s on 4 vCPUs (Intel Xeon).", "r²SCAN+rVV10 single point with band energies (8 atoms, 5×5×5 k-mesh, bands at 8 k-points): 13 s on 4 vCPUs (Intel Xeon).", "r²SCAN single point, 2 runs (8 atoms): 14 s (75 k-points) and 22 s (192 k-points) on 4 vCPUs (Intel Xeon).", "r²SCAN single point with band energies, 2 runs (8 atoms, 5×5×5 k-mesh): 11 s (bands at 6 k-points) and 28 s (bands at 66 k-points) on 4 vCPUs (Intel Xeon).", "r²SCAN+SOC single point with band energies (8 atoms, 72 k-points, with a search for the band edges over many further k-points): 51 s on 16 vCPUs (Intel Xeon).", "Together these used 33 vCPU-minutes."]}}